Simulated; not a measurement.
{"formula": "RbK2MgBr5", "space_group": "Immm", "property": "refractive index and optical absorption", "method": {"name": "r²SCAN+rVV10 by independent particles, moved to HSE06's gap, without excitons, local fields, phonons or spin–orbit coupling", "program": "dft", "known_error": "In our tests on 54 crystals with direct gaps over 1.2 eV, it missed the refractive index measured below the gap by 3% on average, while Abbe numbers were about a quarter too high, and absorption near the edge was often only half the measured."}, "notes": ["The onsets rest on HSE06's gap, which is too narrow in such halides, and leave out excitons, which lower a real edge and so take back part of that error. In our tests on five, that gap lay from 1.5 eV under the measured edge of absorption to 0.3 above it.", "The remaining notes are on the crystal's structure and ground state.", "The gap of a halide in r²SCAN+rVV10 is typically 25 to 35% too narrow, by our tests."], "structure": {"cell": {"a": 5.127, "b": 7.65, "c": 15.363}, "sites": [["Rb", "2a", 0, 0, 0], ["K", "4j", 0.5, 0, 0.2927], ["Mg", "2c", 0.5, 0.5, 0], ["Br", "2d", 0.5, 0, 0.5], ["Br", "8l", 0, 0.2459, 0.3744]], "relaxed_in": "r²SCAN+rVV10", "starting_structure": "a calculated one from the Alexandria database"}, "values": {"refractive_index_at_long_wavelengths": 1.67, "electronic_permittivity": 2.8, "refractive_index_at_589_nm": 1.7, "birefringence_at_long_wavelengths": 0.007, "birefringence_at_589_nm": 0.007, "abbe_number": 37, "onset_of_direct_absorption_at_1_per_μm_eV": 5.24, "onset_above_band_gap_eV": 0.23, "onset_of_direct_absorption_at_10_per_μm_eV": 6.13, "direct_absorption_at_589_nm_per_μm": 0, "efficiency_of_an_ideal_solar_cell_0.5_μm_thick_by_direct_absorption_percent": 0.0}, "ground_state": {"method": "r²SCAN+rVV10", "program": "dft", "energy_above_hull_meV_per_atom": 26, "magnetic_order": "none"}, "notes_on_the_results": {"notes": ["Every transition is moved up by 0.60 eV, which makes the least direct gap 5.04 eV, as in HSE06. The band gap in HSE06 is 5.01 eV, and without phonons nothing is absorbed between the two.", "The transition across r²SCAN+rVV10's least direct gap, at Γ, is forbidden or nearly so: its Kane energy 2|p|²/m is under 0.01 eV. The first transition at that point whose mean Kane energy is 1 eV or more lies 0.09 eV higher.", "Some polarisation reaches 1 per μm at 5.15 eV, and at 5.59 eV all of them do, a spread of 0.43 eV. By axis, it is first reached at 5.59 eV along a, 5.15 eV along b and 5.50 eV along c.", "Up to 12 eV, the mean ε₂, smoothed by 0.1 eV, has a peak of 4.6 at 8.7 eV."]}, "run_times": {"this_property": ["HSE06 single point with band energies (9 atoms, 16 k-points, bands at 3 k-points): 6 s on 16 vCPUs (Intel Xeon).", "r²SCAN+rVV10 single point with independent-particle optics (9 atoms, 72 k-points, 36-point k-mesh for the optics, 89 bands, k·p interpolation between the k-points): 31 s on 4 vCPUs (Intel Xeon).", "r²SCAN+rVV10 single point with independent-particle optics (9 atoms, 72 k-points, 1 k-point for the optics, 25 empty bands): 18 s on 4 vCPUs (Intel Xeon).", "Together these used 4.9 vCPU-minutes."]}}